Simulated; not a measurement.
{"formula": "Mn2O(PO4)2", "space_group": "Pnma", "property": "refractive index and optical absorption", "method": {"name": "r²SCAN+U by independent particles, moved to HSE06's gap, without excitons, local fields, phonons or spin–orbit coupling", "program": "dft", "known_error": "We have no test on magnets, and in our tests on 54 other crystals with direct gaps over 1.2 eV, it missed the refractive index measured below the gap by 3% on average."}, "notes": ["The onsets share the error of HSE06's gap. In our tests on 44 magnetic insulators of 3d metals, HSE06 missed the measured gap, mostly an edge of absorption, by 0.7 eV on average, and was usually too wide.", "The remaining notes are on the crystal's structure and ground state.", "In our tests on oxides, the gap in r²SCAN with a U missed measured ones by 0.5 eV on average, and was about as often too wide as too narrow.", "r²SCAN+U can choose the wrong magnetic order, or give one to a crystal that really has none."], "caution": "Some of these results are doubtful; see the notes after them.", "structure": {"cell": {"a": 13.591, "b": 6.089, "c": 7.53}, "sites": [["Mn", "4a", 0, 0, 0], ["Mn", "4c", 0.1241, 0.25, 0.3496], ["P", "4c", 0.3059, 0.25, 0.4145], ["P", "4c", 0.438, 0.25, 0.8529], ["O", "4c", 0.0109, 0.25, 0.4987], ["O", "4c", 0.0362, 0.25, 0.1446], ["O", "4c", 0.2154, 0.25, 0.5404], ["O", "4c", 0.2486, 0.25, 0.2358], ["O", "4c", 0.4956, 0.25, 0.666], ["O", "8d", 0.1312, 0.543, 0.9376], ["O", "8d", 0.1289, 0.5525, 0.3456]], "relaxed_in": "r²SCAN+U (U = 1.7 eV on Mn)", "starting_structure": "a calculated one from the Materials Project"}, "values": {"refractive_index_at_long_wavelengths": 2.08, "electronic_permittivity": 4.34, "refractive_index_at_589_nm": 2.28, "refractive_index_at_589_nm_by_polarisation": {"along a": 2.29, "along b": 2.4, "along c": 2.16}, "birefringence_at_long_wavelengths": 0.141, "birefringence_at_589_nm": 0.238, "abbe_number": null, "onset_of_direct_absorption_at_1_per_μm_eV": 2.19, "onset_above_band_gap_eV": 0.16, "onset_of_direct_absorption_at_10_per_μm_eV": 3.15, "direct_absorption_at_589_nm_per_μm": 0.22, "efficiency_of_an_ideal_solar_cell_0.5_μm_thick_by_direct_absorption_percent": 16.7}, "ground_state": {"method": "r²SCAN+U", "program": "dft", "energy_above_hull_meV_per_atom": 69, "magnetic_order": "antiferromagnetic"}, "notes_on_the_results": {"notes": ["Every transition is moved up by 1.15 eV, which makes the least direct gap 2.06 eV, as in HSE06. The band gap in HSE06 is 2.03 eV, and without phonons nothing is absorbed between the two.", "The transition across r²SCAN+U's least direct gap is forbidden or nearly so: its Kane energy 2|p|²/m is under 0.01 eV. The first transition at that point whose mean Kane energy is 1 eV or more lies 2.14 eV higher.", "Some polarisation reaches 1 per μm at 2.13 eV, and at 2.78 eV all of them do, a spread of 0.64 eV. By axis, it is first reached at 2.78 eV along a, 2.13 eV along b and 2.27 eV along c.", "Up to 9 eV, the mean ε₂, smoothed by 0.1 eV, has peaks of 5.2 at 4.3 eV, 4.7 at 5.3 eV and 3.5 at 6.4 eV.", "Light of 589 nm lies above the direct gap, so the index there is the real part of a complex one, which we haven't tested and which can change fast with the wavelength. The mean index rises by 0.0863 from 656 to 486 nm, for an Abbe number of 14.9, which doesn't count, since the crystal absorbs at or near those wavelengths.", "Sunlight (AM1.5G) offers 14.0 mA/cm² above the band gap of 2.03 eV, of which a film 500 nm thick on a mirror, with no reflection at its front, absorbs 10.6. With only the radiative loss of a perfect absorber with that gap, a film's efficiency would be 16.7%. That is as uncertain as the absorption near the edge.", "The shift exceeds the gap that it corrects, so the strength of the absorption near the edge is uncertain. Where that absorption is strong, the index is uncertain too, even at long wavelengths. In a magnet one shift for all transitions is crude, and those within an ion's own shell, which colour many such crystals, are missing."]}, "run_times": {"this_property": ["HSE06 single point with band energies (104 atoms, 9 k-points, bands at 3 k-points, spin-polarised): 2.7 min on 32 vCPUs (AMD EPYC).", "r²SCAN+U single point with independent-particle optics (104 atoms, 32 k-points, 16-point k-mesh for the optics, 736 bands, k·p interpolation between the k-points, spin-polarised): 38 min on 16 vCPUs (Intel Xeon).", "r²SCAN+U single point with independent-particle optics (104 atoms, 32 k-points, 1 k-point for the optics, 207 empty bands, spin-polarised): 9.1 min on 16 vCPUs (AMD EPYC).", "Together these used 14 vCPU-hours."]}}